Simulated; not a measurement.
{"property": "adsorption energy", "adsorbate": "NH3", "adsorbate_name": "ammonia", "adsorbate_formula": "H3N", "surface": "bare C54-TiSi₂(001)", "series": ["Adsorption of the hydrides of C, N, O and F on bare C54-TiSi₂(001), changing the element", "Adsorption of the hydrides of group 15 on bare C54-TiSi₂(001), changing the element", "Adsorption of ammonia and the methylamines on bare C54-TiSi₂(001), changing the number of methyl groups", "Adsorption of ammonia and the primary amines, RNH2, on bare C54-TiSi₂(001), changing the group R", "Adsorption of NHx on bare C54-TiSi₂(001), changing the number of H", "Adsorption of NH3 on bare silicides and aluminides, changing the compound"], "definition": "The energy of the slab with one adsorbate, less those of the relaxed clean slab and the free adsorbate, so that a negative one means binding. It has no zero-point, thermal or spin–orbit term.", "method": "Plane-wave PAW DFT, with a dipole correction and Gaussian smearing of 0.2 eV, extrapolated to none. r²SCAN+rVV10 relaxed the slabs at a cutoff of 570 eV with a shifted 2×2 mesh, and their energies are single points with a Γ-centred 3×3 mesh. rev-vdW-DF2, vdW-DF2, optB88-vdW and RPBE each relaxed the lowest structure and its references again, with no search of its own (so a looser form may be lower in it) and with the slab scaled to its own lattice, at 510 eV (570 for vdW-DF2 and optB88-vdW). The free adsorbate is in a box, at Γ with 0.01 eV of smearing. The DFT code's cutoffs are the middle of a smooth edge, and its single points have its search for lower electronic states. The slab's runs have no spin.", "slab": "The slab was cut from the bulk crystal, with 4 atomic layers. The lowest 2 are held at the bulk's places. Its cell has 32 Ti and 64 Si, and one adsorbate on one side, which is 0.64 per nm².", "search": "The learned potential PET-MAD with D3 and another learned potential proposed poses from 208 starts and 48 further moves. DFT took a few steps in 6 trials, and went on to relax 2. The search was for the whole molecule, and didn't look for its reactions, whose products may lie much lower. Starts were put in contact, so a barrier may lie between the gas and a structure here.", "known_errors": "This sort of face wasn't checked against measurements. On others r²SCAN+rVV10 mostly bound small adsorbates too strongly, with mean errors of 23% for atoms, radicals and CO on bare metals, 31% for other molecules there and 41% on bare conducting compounds. Against the RPA on its own structures, on Cu, Ru, Mo and TiN, r²SCAN+rVV10 bound molecules more strongly by 0.42 eV on average (44%, in 38 cases), and atoms and radicals by 0.45 eV (12%, in 17). rev-vdW-DF2 did so by 21% and 13%. In 70 random cases, two searches that were at least as thorough as this one differed by over 0.05 eV in five (by up to 1.2 eV, or about 50%), and in a sixth only one of them found a minimum with the molecule whole. So a lower structure is missed in a few per cent or more. In 25 cases, 1.3 to 2 times the area moved the energy by 0.02 eV on average (1%), and 0.19 at most. On ten metallic faces two more held layers moved CO's and O's energies by 0.06 eV on average (2%), and by 0.13 at most.", "notes": ["This four-layer slab takes a slight (2×1) distortion, which is calculated and not a measured one.", "The energies here count from a higher, metastable form."], "adsorption_energy_eV": {"r²SCAN+rVV10": -1.36, "rev-vdW-DF2": -1.28, "vdW-DF2": null, "optB88-vdW": null, "RPBE": -0.85}, "why_null": {"vdW-DF2": "The slab doesn't keep its form in that functional, where atoms of the clean one moved by up to 1.1 Å.", "optB88-vdW": "The slab doesn't keep its form in that functional, where atoms of the clean one moved by up to 1.1 Å."}, "agreement": "The 3 functionals agree on the sign. They span 0.51 eV, or 38% of r²SCAN+rVV10's value.", "log10_of_the_desorption_rate_per_s": {"about": "Only an estimate, which takes the binding energy for the barrier. Its prefactor of 1e15 per second is assumed, and could be off by two or three powers of ten. Each 0.1 eV of error in the energy is about another, and r²SCAN+rVV10 mostly binds too strongly, so the true rate is probably higher, and may lie outside the range. A reaction may come first.", "150 °C": {"r²SCAN+rVV10": -1, "range_over_the_functionals": [-1, 5]}, "300 °C": {"r²SCAN+rVV10": 3, "range_over_the_functionals": [3, 8]}}, "in_r²SCAN+rVV10": {"geometry": {"about": "A bond here is a distance within 0.4 Å of the sum of two covalent radii, or 0.3 Å with H.", "binding": "Its N is bonded to 1 Ti of the surface.", "bonds_to_the_surface": {"adsorbate N (which had bonds to 3 H) to surface Ti": {"ang": [2.24], "bond_index_ICOBI": [0.36]}}, "height_of_its_lowest_N_over_the_outermost_Si_and_Ti_ang": 2.32, "its_most_changed_bonds_free_and_adsorbed_ang": {"N–H": [[1.013, 1.016], [1.013, 1.015], [1.013, 1.015]]}, "angles_free_and_adsorbed_deg": {"at its bonded N": [[106.4, 106.5, 106.5], [107.9, 108.2, 108.2]]}, "largest_move_in_the_slab_but_for_H_ang": {"Ti": 0.12}, "shortest_distance_to_its_periodic_images_ang": 10.92}, "parts_of_the_energy_eV": {"straining_the_slab": 0.05, "straining_the_adsorbate": 0.01, "joining_the_two_in_those_shapes": -1.42}, "rVV10's_term_within_the_whole_eV": -0.14, "bader_charges_e": {"net_on_the_adsorbate's_atoms": 0.04, "at_its_closest_bonds_before_and_after": {"adsorbate N (which had bonds to 3 H)": [-1.05, -1.16], "surface Ti": [1.23, 1.35]}}, "dipole_of_the_free_adsorbate_debye": 1.5, "work_function_clean_and_covered_eV": [3.84, 3.34], "d_band_centre_of_the_clean_site_from_the_fermi_level_eV": {"Ti": 0.97}, "vibrations": {"about": "Harmonic and unscaled. The slab is fixed but for atoms bonded to the adsorbate (unless 6.5 or more times as heavy as their partner), so some modes are partly the slab's. The zero-point change is with all of it fixed. The adsorbed list has only modes with over 12% of their kinetic energy on the adsorbate. Modes against the surface are rough, and those under 100 cm⁻¹ aren't listed.", "free_per_cm": [3594, 3594, 3467, 1668, 1667, 1039], "adsorbed_per_cm": [3561, 3553, 3434, 1633, 1628, 1175, 532, 520, 373, 187, 108, 103], "change_of_zero_point_energy_on_adsorption_eV": 0.1}, "structure": {"about": "In Å, from the slab's nearest atom, with z along the outward normal.", "cell_ang": [[12.547, 0.0, 0.0], [-1.763, 12.492, 0.0], [0.0, 0.0, 23.0]], "adsorbate": ["N -0.12 0.01 2.24", "H 0.75 -0.32 2.63", "H -0.87 -0.57 2.59", "H -0.27 0.96 2.57"], "nearest_atoms_of_the_slab": ["Ti 0.00 0.00 0.00", "Si -0.88 2.71 -0.03", "Si -1.70 -2.37 -0.12", "Si 2.79 -0.44 -0.05", "Si 0.83 -2.47 -0.12", "Si -2.73 0.69 -0.12", "Si 1.91 1.94 -0.04", "Ti -4.35 -1.66 -0.12", "Si -0.43 1.30 -2.18", "Si 0.51 -1.30 -2.22"]}}, "as_the_other_functionals_relaxed_it": {"rev-vdW-DF2": {"lattice_longer_by_percent": 0.6, "bond_from_its_N_to_Ti_ang": 2.25}, "RPBE": {"lattice_longer_by_percent": 1.3, "bond_from_its_N_to_Ti_ang": 2.3}}, "orbital_levels_from_the_vacuum_eV": {"about": "An empty level within 1.2 eV of the vacuum is left out.", "r²SCAN+rVV10": {"free_adsorbate": {"highest_filled": -6.49}}}, "runs_below": "They are those on the slab with its adsorbate, and any that ran out of memory. The references' had like inputs, and are left out with their warnings. The first steps were stopped after six on purpose, which the DFT code can call a failure.", "run_times": ["relaxations with a learned potential, and not DFT (100 atoms): 21 s on one shared H100.", "search for poses with the learned potential PET-MAD-S 1.6.0 and D3 (100 atoms): 995 s on 16 vCPUs (AMD EPYC).", "r²SCAN+rVV10 first steps from several poses in the DFT code, 2 runs (100 atoms): 456 to 839 s each on 8 vCPUs (AMD EPYC).", "r²SCAN+rVV10 relaxation (100 atoms): 278 s on 8 vCPUs (AMD EPYC).", "r²SCAN+rVV10 forces at displaced structures, for vibrations, in the DFT code (100 atoms): 2,407 s on 8 vCPUs (AMD EPYC).", "run in the DFT code that needed more memory, 2 runs: 457 to 572 s each on 8 vCPUs (AMD EPYC).", "r²SCAN+rVV10 single point (100 atoms): 421 s on 16 vCPUs (AMD EPYC).", "rev-vdW-DF2 relaxation (100 atoms): 286 s on 8 vCPUs (AMD EPYC).", "rev-vdW-DF2 single point (100 atoms): 147 s on 8 vCPUs (AMD EPYC).", "vdW-DF2 relaxation (100 atoms): 574 s on 8 vCPUs (AMD EPYC).", "vdW-DF2 single point (100 atoms): 156 s on 8 vCPUs (AMD EPYC).", "optB88-vdW relaxation (100 atoms): 705 s on 8 vCPUs (AMD EPYC).", "optB88-vdW single point (100 atoms): 177 s on 8 vCPUs (AMD EPYC).", "RPBE relaxation (100 atoms): 173 s on 8 vCPUs (AMD EPYC).", "RPBE single point (100 atoms): 143 s on 8 vCPUs (AMD EPYC)."]}